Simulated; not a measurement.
{"material": "Au/Re", "family": "boundaries between two metals", "design": {"metal": "Au", "partner": "Re"}, "subject": "The boundary between the closest-packed planes of two metals", "method": "The DFT code: r²SCAN with PAW at 420 eV and Gaussian smearing of 0.2 eV, extrapolated to none, with Fe, Co and Ni ferromagnetic. A periodic stack has five closest-packed layers of each metal, in the smallest cell of any rotation that matches within 3%, or else 5%. The learned potential PET-OMat picks the best of 16 translations and sets the stack's period, and DFT then relaxes the atoms. Co is fcc. The clean faces are slabs of eight layers.", "check_against_measurements": {"summary": "Seven pairs were compared with values from hot multilayers and particles: Ag/Ni (0.76 J/m² for epitaxial layers, Josell 1993, or 0.44, Lewis 2000, while ours is turned by 30°), Ag/Co and Ag/Fe (An 2002 and 2003), Al/Pb (Shi 2002), Cu/Co (Watanabe 2008), Cu/Fe (0.52 to 3.3, Monzen 2002 and others) and Cu/Mo (only the geometric mean of an estimate of 0.5 to 2.0, Yeom 2024). The change between two pairs was 0.19 J/m² off, against 0.51 for predicting no change, but for the two pairs that were measured lowest, ours were 4.0 and 2.1 times the values for the same planes. No pair with Au or an hcp metal was checked, and nor was the work of separation.", "properties": {"energy of the boundary between the two metals": {"bar": "missed, with an error of 0.58 in the logarithm of the ratio between two pairs, against a bar of 0.45 and 1.07 for predicting no change, though it met an easier bar of 0.30 J/m² in their difference", "least_change_taken_as_resolved": "0.3 J/m²"}}}, "limits": "The boundary is abrupt, clean and at 0 K, and whether the two metals would mix or react there isn't tested. Its rotation is the one that gives a small cell, which needn't be the lowest in energy, and a real film may choose another. The result is the mean of the stack's two boundaries.", "values": [{"property": "energy of the boundary between the two metals", "value": 1.239, "unit": "J/m²"}, {"property": "work of separation", "value": 2.387, "unit": "J/m²"}], "report": "Au is fcc, with neighbours 2.916 Å apart in its (111) plane, whose clean face costs 0.87 J/m².\nRe is hcp, with neighbours 2.758 Å apart in its (0001) plane, whose clean face costs 2.76 J/m².\nThe joint's cell sets 12 Au against 13 Re in each of five layers. To fit, their closest-packed rows are turned 16° apart, and they share a mismatch of 1.6%. The learned potential PET-OMat found and first relaxed its structure, and r²SCAN in the DFT code relaxed its atoms further if its forces asked for that. The stack's period is the potential's, and DFT's stress corrects the energy for it.\nAt 0 K the boundary costs 1.24 J/m² over the equally strained crystals. Parting it into the two unstrained, clean faces takes 2.39 J/m².", "cells": [{"cell": "periodic stack of the two metals", "k_mesh": [4, 4, 2], "energy_eV": -1497049.098985121, "stress_GPa": [[3.1213, 0.0076, -0.0216], [0.0076, 3.2076, 0.0936], [-0.0216, 0.0936, -0.5618]], "total_site_moment_bohr_magnetons": 0.0, "start_made_by": "relaxation in the learned potential PET-OMat", "start_angstrom": {"symbols": ["Au", "Au", "Au", "Au", "Au", "Au", "Au", "Au", "Au", "Au", "Au", "Au", "Au", "Au", "Au", "Au", "Au", "Au", "Au", "Au", "Au", "Au", "Au", "Au", "Au", "Au", "Au", "Au", "Au", "Au", "Au", "Au", "Au", "Au", "Au", "Au", "Au", "Au", "Au", "Au", "Au", "Au", "Au", "Au", "Au", "Au", "Au", "Au", "Au", "Au", "Au", "Au", "Au", "Au", "Au", "Au", "Au", "Au", "Au", "Au", "Re", "Re", "Re", "Re", "Re", "Re", "Re", "Re", "Re", "Re", "Re", "Re", "Re", "Re", "Re", "Re", "Re", "Re", "Re", "Re", "Re", "Re", "Re", "Re", "Re", "Re", "Re", "Re", "Re", "Re", "Re", "Re", "Re", "Re", "Re", "Re", "Re", "Re", "Re", "Re", "Re", "Re", "Re", "Re", "Re", "Re", "Re", "Re", "Re", "Re", "Re", "Re", "Re", "Re", "Re", "Re", "Re", "Re", "Re", "Re", "Re", "Re", "Re", "Re", "Re"], "cell": [[10.02273, 0.0, 0.0], [5.011365, 8.679938, 0.0], [0.454427, -0.993029, 23.41943]], "positions": [[12.789726, 7.303617, 0.085022], [11.864588, 5.747779, 2.404289], [10.929632, 4.329708, 4.737387], [12.59181, 7.278436, 7.323351], [11.621013, 5.620127, 9.69855], [10.46042, 5.745666, -0.093618], [9.298677, 4.32939, 2.273773], [8.442746, 2.907727, 4.819891], [10.087698, 5.796991, 7.279179], [9.155312, 4.281184, 9.741353], [10.088467, 3.039458, -0.167364], [9.313043, 1.482552, 2.404448], [8.484608, 0.027926, 4.903081], [10.079752, 2.919804, 7.22139], [9.413289, 1.384116, 9.720333], [7.822857, 7.0306, -0.101467], [6.817165, 5.782721, 2.344785], [5.941279, 4.402781, 4.766383], [7.644865, 7.288653, 7.268548], [6.694731, 6.029223, 9.741738], [7.424246, 4.23965, -0.101516], [6.760257, 2.896429, 2.435695], [5.95272, 1.461576, 4.844426], [7.584236, 4.420677, 7.257769], [6.637979, 3.22245, 9.689768], [7.501122, 1.472887, 0.084263], [6.817417, -0.019482, 2.531963], [5.967025, -1.463553, 4.885501], [7.617, 1.525498, 7.311772], [6.811089, 0.276359, 9.729112], [5.201241, 5.981302, -0.103274], [4.321256, 4.345625, 2.258234], [3.432032, 2.941425, 4.6907], [5.098756, 5.890611, 7.229924], [4.106425, 4.470679, 9.523518], [4.987039, 2.605343, -0.097831], [4.265283, 1.406993, 2.390736], [3.46677, 0.007406, 4.793183], [5.103164, 2.986734, 7.117177], [4.38124, 1.624853, 9.532686], [5.167001, -0.193212, 0.087366], [4.320951, -1.517173, 2.454411], [3.446273, -2.899806, 4.825261], [5.13738, 0.034943, 7.261193], [4.431667, -1.40385, 9.7503], [2.828093, 4.274531, -0.171167], [1.796503, 2.878294, 2.203286], [0.952511, 1.469598, 4.750844], [2.555731, 4.386792, 7.105546], [1.777351, 2.805585, 9.525775], [2.521534, 1.256467, -0.166144], [1.803164, -0.025766, 2.287572], [0.980951, -1.392088, 4.823575], [2.613168, 1.482207, 7.109511], [2.031318, 0.058125, 9.691149], [-0.00498, 0.229211, -0.08734], [-0.662459, -1.41451, 2.447231], [-1.549792, -2.85093, 4.798135], [0.114674, 0.040427, 7.314753], [-0.954285, -1.428183, 9.726284], [21.524975, 10.702942, 12.149706], [20.364767, 9.647173, 14.259256], [21.544067, 10.764869, 16.513036], [20.37873, 9.665349, 18.761571], [21.594967, 10.788047, 20.875601], [20.751709, 8.107097, 12.14762], [19.596818, 6.982209, 14.259067], [20.767641, 8.097229, 16.505916], [19.611086, 6.999008, 18.76627], [20.789879, 8.140423, 20.858031], [20.018988, 5.463071, 12.129474], [18.845335, 4.321301, 14.257589], [19.992358, 5.429729, 16.509777], [18.84086, 4.307308, 18.772102], [19.939355, 5.463915, 20.875641], [18.782528, 10.101855, 12.173617], [17.669401, 8.976508, 14.262506], [18.836932, 10.099579, 16.522209], [17.686495, 8.994359, 18.766787], [18.86281, 10.138219, 20.894823], [18.021286, 7.431759, 12.130297], [16.917946, 6.302284, 14.257512], [18.063774, 7.429611, 16.513202], [16.908606, 6.316216, 18.772528], [18.081884, 7.422129, 20.879388], [17.316335, 4.71452, 12.130015], [16.153356, 3.635898, 14.262263], [17.300184, 4.755565, 16.508243], [16.135536, 3.639254, 18.771419], [17.291745, 4.756198, 20.921057], [16.092473, 9.474043, 12.147832], [14.987489, 8.314324, 14.252004], [16.138219, 9.431173, 16.517813], [14.99438, 8.30745, 18.76329], [16.156758, 9.382018, 20.896909], [15.368445, 6.74322, 12.145102], [14.226108, 5.635505, 14.256337], [15.374334, 6.756548, 16.510311], [14.194515, 5.638679, 18.76866], [15.356019, 6.695458, 20.87917], [14.623701, 4.041241, 12.170955], [13.441206, 2.977216, 14.258499], [14.603341, 4.085089, 16.521142], [13.426725, 2.974985, 18.768012], [14.5894, 4.105301, 20.879846], [13.444256, 8.764314, 12.103704], [12.282104, 7.648383, 14.25107], [13.447443, 8.761069, 16.509473], [12.283505, 7.647946, 18.769305], [13.462671, 8.711603, 20.858692], [12.733625, 6.115777, 12.149945], [11.513181, 4.994786, 14.263469], [12.672575, 6.094001, 16.508831], [11.500415, 4.97099, 18.760756], [12.610817, 6.091274, 20.859863], [11.927012, 3.470768, 12.169997], [10.745579, 2.324926, 14.256024], [11.897833, 3.425895, 16.522255], [10.747105, 2.294657, 18.768402], [11.842656, 3.425413, 20.894747], [9.217112, 2.760107, 12.143592], [8.0461, 1.643524, 14.251511], [9.203289, 2.757184, 16.512972], [8.057423, 1.626448, 18.767604], [9.18383, 2.738486, 20.880854]]}, "relaxed_by_dft_angstrom": {"symbols": ["Au", "Au", "Au", "Au", "Au", "Au", "Au", "Au", "Au", "Au", "Au", "Au", "Au", "Au", "Au", "Au", "Au", "Au", "Au", "Au", "Au", "Au", "Au", "Au", "Au", "Au", "Au", "Au", "Au", "Au", "Au", "Au", "Au", "Au", "Au", "Au", "Au", "Au", "Au", "Au", "Au", "Au", "Au", "Au", "Au", "Au", "Au", "Au", "Au", "Au", "Au", "Au", "Au", "Au", "Au", "Au", "Au", "Au", "Au", "Au", "Re", "Re", "Re", "Re", "Re", "Re", "Re", "Re", "Re", "Re", "Re", "Re", "Re", "Re", "Re", "Re", "Re", "Re", "Re", "Re", "Re", "Re", "Re", "Re", "Re", "Re", "Re", "Re", "Re", "Re", "Re", "Re", "Re", "Re", "Re", "Re", "Re", "Re", "Re", "Re", "Re", "Re", "Re", "Re", "Re", "Re", "Re", "Re", "Re", "Re", "Re", "Re", "Re", "Re", "Re", "Re", "Re", "Re", "Re", "Re", "Re", "Re", "Re", "Re", "Re"], "cell": [[10.02273, 0.0, 0.0], [5.011365, 8.679938, 0.0], [0.454427, -0.993029, 23.41943]], "positions": [[12.75973, 7.303778, 0.105679], [11.846081, 5.757937, 2.417758], [10.931436, 4.330716, 4.743354], [12.606448, 7.265633, 7.300592], [11.637142, 5.607816, 9.667808], [10.440348, 5.758927, -0.066398], [9.291549, 4.334347, 2.295091], [8.442333, 2.908546, 4.819253], [10.095645, 5.793094, 7.259903], [9.151993, 4.27858, 9.729123], [10.096938, 3.04331, -0.150121], [9.311943, 1.483069, 2.419011], [8.484748, 0.026445, 4.894098], [10.081427, 2.916132, 7.214145], [9.419626, 1.384136, 9.698025], [7.828985, 7.051932, -0.078405], [6.80871, 5.792667, 2.358491], [5.940953, 4.401404, 4.774889], [7.64708, 7.270882, 7.255491], [6.703106, 6.019733, 9.730463], [7.432348, 4.246241, -0.077378], [6.759737, 2.912513, 2.442506], [5.950686, 1.462925, 4.839764], [7.595528, 4.405052, 7.244205], [6.632823, 3.203178, 9.659075], [7.520355, 1.467417, 0.103286], [6.811967, -0.008643, 2.544344], [5.964315, -1.46432, 4.871214], [7.614951, 1.508156, 7.294709], [6.803638, 0.267688, 9.706871], [5.191284, 5.995326, -0.078079], [4.307827, 4.356785, 2.284004], [3.431193, 2.93569, 4.704321], [5.113878, 5.876907, 7.222882], [4.128961, 4.444999, 9.507304], [5.002995, 2.63009, -0.067967], [4.265678, 1.425774, 2.402488], [3.465495, 0.002848, 4.790876], [5.10909, 2.971088, 7.108379], [4.359661, 1.600452, 9.51286], [5.177004, -0.155753, 0.105115], [4.305935, -1.502722, 2.454614], [3.444446, -2.899826, 4.81974], [5.138728, 0.014646, 7.245624], [4.432729, -1.422883, 9.73762], [2.822538, 4.280618, -0.158177], [1.791392, 2.889896, 2.225691], [0.950124, 1.470773, 4.757365], [2.564734, 4.379064, 7.096279], [1.787039, 2.817348, 9.510242], [2.520681, 1.27399, -0.151725], [1.80132, -0.011032, 2.30494], [0.977163, -1.395653, 4.824451], [2.616492, 1.469746, 7.099406], [2.024105, 0.054538, 9.657544], [-0.006515, 0.221623, -0.061246], [-0.668077, -1.41591, 2.455977], [-1.550452, -2.855244, 4.798986], [0.117579, 0.034692, 7.298547], [-0.948451, -1.444, 9.704488], [21.534933, 10.681125, 12.130788], [20.369601, 9.65899, 14.268823], [21.544554, 10.762285, 16.511571], [20.371225, 9.660745, 18.757304], [21.607065, 10.806026, 20.891222], [20.74713, 8.116574, 12.140599], [19.597447, 6.983339, 14.26159], [20.764226, 8.094997, 16.506879], [19.615429, 6.994118, 18.755247], [20.793269, 8.144146, 20.857024], [20.032596, 5.47233, 12.122483], [18.845228, 4.320045, 14.260128], [19.984462, 5.428955, 16.512412], [18.841876, 4.309083, 18.776149], [19.921714, 5.468331, 20.892206], [18.775491, 10.10034, 12.17073], [17.681907, 8.971572, 14.267615], [18.832734, 10.094957, 16.514322], [17.685021, 8.99603, 18.767613], [18.87993, 10.154755, 20.900951], [18.001904, 7.431174, 12.120809], [16.91721, 6.303068, 14.260039], [18.055956, 7.426991, 16.518017], [16.910858, 6.320435, 18.775639], [18.092199, 7.420726, 20.88744], [17.319948, 4.690943, 12.121442], [16.151534, 3.648674, 14.269155], [17.297936, 4.753891, 16.508088], [16.138443, 3.643241, 18.776164], [17.295207, 4.759349, 20.970306], [16.070728, 9.469132, 12.122953], [14.989727, 8.312277, 14.246258], [16.13202, 9.430692, 16.512836], [14.992545, 8.324241, 18.757679], [16.161926, 9.36897, 20.906216], [15.359309, 6.731523, 12.13579], [14.215374, 5.635752, 14.267961], [15.374385, 6.756228, 16.507704], [14.202167, 5.652233, 18.757007], [15.368124, 6.680369, 20.895115], [14.626799, 4.034795, 12.171103], [13.440824, 2.978023, 14.284173], [14.605659, 4.082363, 16.518654], [13.429334, 2.980617, 18.767837], [14.595528, 4.120916, 20.887249], [13.44315, 8.761263, 12.060481], [12.279881, 7.64883, 14.247693], [13.448062, 8.760937, 16.514858], [12.284107, 7.653262, 18.746581], [13.467081, 8.712989, 20.861323], [12.743511, 6.132364, 12.132957], [11.501545, 4.984308, 14.269729], [12.67165, 6.092489, 16.51126], [11.512356, 4.975527, 18.755831], [12.61436, 6.094851, 20.858103], [11.929824, 3.473985, 12.168199], [10.748519, 2.314258, 14.264303], [11.891628, 3.42463, 16.514309], [10.746648, 2.300566, 18.767907], [11.82755, 3.435576, 20.899896], [9.227182, 2.750738, 12.134038], [8.048194, 1.644286, 14.248515], [9.197962, 2.75836, 16.512472], [8.049841, 1.631775, 18.756702], [9.175048, 2.736489, 20.892026]]}}], "run_times": ["r²SCAN equation of state in the DFT code (1 atoms): 14 s on 16 vCPUs (Intel Xeon).", "r²SCAN lattice constants in the DFT code (2 atoms): 31 s on 16 vCPUs (Intel Xeon).", "search for the joint's structure with the learned potential PET-OMat (125 atoms): 79 s on 16 vCPUs (AMD EPYC).", "r²SCAN relaxation (125 atoms): 790 s on 60 vCPUs (AMD EPYC).", "r²SCAN energy of the strained crystal, 4 runs (1 atoms): 6 to 11 s each on 16 vCPUs (AMD EPYC, Intel Xeon).", "r²SCAN relaxation, 2 runs (8 atoms): 24 to 26 s each on 16 vCPUs (AMD EPYC, Intel Xeon)."]}